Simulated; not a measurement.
{"material": "I4/mmm Pt₂Si(112) on Pm-3m FeCo(110)", "family": "joints between two conductors", "design": {"substrate": "FeCo", "film": "Pt2Si", "fit": 1}, "method": "One abrupt interface between two stoichiometric slabs in vacuum, at 0 K, with the film strained to the substrate. Indices are on the axes of each space group's standard setting. Each crystal was relaxed beforehand in r²SCAN+rVV10 in VASP. The learned potential PET-MAD ranked its faces and endings, and with D3 chose the arrangement, and but for magnetic metals and some other magnets set the film's thinning and inner displacements and each slab's far face, which DFT holds as they are. r²SCAN+rVV10 in our DFT code (PAW, 480 eV, dipole correction) relaxed up to 6 Å on each side of the interface, and the same atoms of each slab alone, for up to three pairs of endings. The values are those of the pair with the highest work of separation less the cost of its two cuts, which is the potential's less what the bare slabs gain in DFT.", "check_against_measurements": {"summary": "The works were compared with published values for 30 pairs. The 6 pairs of solid elements, whose values rest on estimated surface energies, were 0.27 J/m² off (root mean square), but the 24 of a metal on a carbide, nitride or boride, mostly measured as liquid drops and then raised by 28% (the median by which the solid metals' calculated surface energies exceed their liquids' measured surface tensions), were 1.3 J/m² too high on average, and their differences hardly beat predicting none (1.15 against 1.26 J/m²). The work functions of 41 faces, nearly all of elements, were 0.31 eV off, and 0.11 eV too low on average. Works between other compounds, and the distance, are unchecked. About a fifth of the library was added after this comparison: most of its magnets, ordered alloys and semimetals, every crystal of over 24 atoms, and those with Pr, Nd or a noble gas.", "properties": {"work of separation": {"bar": "missed, with an error in a change of 1.18 J/m², against a bar of 0.45 and 1.44 for predicting no change", "least_change_taken_as_resolved": "1.45 J/m²"}, "contact potential": {"bar": "missed, with an error in a change of 0.41 eV, against a bar of 0.30 and 0.82 for predicting no change", "least_change_taken_as_resolved": "0.45 eV"}}}, "warnings": ["Nothing tests how far the two crystals would react in time, or whether this interface could be grown. Other faces, endings or oxygen contents can give very different values."], "substrate": {"formula": "FeCo", "space_group": "Pm-3m", "lattice_lengths_A": [2.828, 2.828, 2.828], "face": "(110)", "cells_in_the_ending": 1, "outer_planes_before_relaxing": "FeCo, FeCo at 2.0 Å", "on_the_relaxed_bare_face": "each element's outermost atom lies at a depth of 0.0 Å for Fe and 0.1 Å for Co", "bare_work_function_eV": 5.02}, "film": {"formula": "Pt2Si", "space_group": "I4/mmm", "lattice_lengths_A": [3.938, 3.938, 5.954], "face": "(112)", "cells_in_the_ending": 1, "outer_planes_before_relaxing": "Pt₂Si, Pt₂Si at 2.0 Å", "on_the_relaxed_bare_face": "each element's outermost atom lies at a depth of 0.0 Å for Si and 0.1 Å for Pt", "note": "The lattice lengths are the unstrained crystal's, and the bare levels the strained film's.", "bare_work_function_eV": 5.34}, "fit": "1 cell of Pt₂Si(112) on 2 of FeCo(110), with [11-1] along [1-10], in 22.6 Å² and 42 atoms; the film is strained by +1.6% and −1.9% in the plane and +0.4% along its normal", "values": {"work_of_separation_J_per_m2": 3.99, "shortest_distance_across_A": 2.49, "contact_potential_eV": 0.32}, "standard_errors": {}, "definitions": {"work_of_separation_J_per_m2": "The energy to part the interface into two relaxed slabs, with the film still strained.", "shortest_distance_across_A": "The shortest distance between an atom of the substrate and one of the film.", "contact_potential_eV": "The film's work function less the substrate's, on the bare faces that join."}, "search": ["the learned potential PET-MAD, with D3's dispersion, relaxed 32 placings, and has a work of separation of 4.38 J/m² for this one", "FeCo ends, before relaxing and in one cell of its face, in FeCo, FeCo at 2.0 Å", "Pt₂Si ends, before relaxing and in one cell of its face, in Pt₂Si, Pt₂Si at 2.0 Å", "the potential has no spin, and was given Cr in place of Fe and Ni in place of Co", "in the search, ferromagnetic FeCo kept its bulk's structure throughout"], "other_endings": [], "bonding": "shortest distance across 2.49 Å (Si–Fe, the film's atom first); contacts within 1.17 times their covalent radii and 0.7 Å of both atoms' shortest: Si–Fe 8.8 per nm² at 2.49 Å, Pt–Co 17.7 per nm² at 2.62–2.64 Å, Pt–Fe 17.7 per nm² at 2.82–2.90 Å", "structure": {"cell_A": [[0.0, 3.999, 0.0], [-5.656, 0.0, 0.0], [0.0, 0.0, 35.84]], "symbols": "Fe Co Fe Co Fe Co Fe Co Fe Co Fe Co Fe Co Fe Co Fe Co Fe Co Fe Co Fe Co Pt Pt Si Pt Pt Si Pt Pt Si Pt Pt Si Pt Pt Si Pt Pt Si", "substrate_atoms": 24, "positions_from_the_learned_potential_A": [[-2.83, 2.0, 6.83], [-1.41, 0.0, 6.83], [-2.83, 0.0, 8.83], [-1.41, 2.0, 8.83], [-2.83, 2.0, 10.83], [-1.41, 0.0, 10.83], [-2.83, 0.0, 12.83], [-1.41, 2.0, 12.83], [-2.83, 2.0, 14.82], [-1.41, 0.0, 14.82], [-2.83, 0.0, 16.82], [-1.41, 2.0, 16.82], [0.0, 2.0, 6.83], [-4.24, 0.0, 6.83], [0.0, 0.0, 8.83], [-4.24, 2.0, 8.83], [0.0, 2.0, 10.83], [-4.24, 0.0, 10.83], [0.0, 0.0, 12.83], [-4.24, 2.0, 12.83], [0.0, 2.0, 14.82], [-4.24, 0.0, 14.82], [0.0, 0.0, 16.82], [-4.24, 2.0, 16.82], [-2.78, 0.1, 28.91], [-0.03, 0.1, 28.91], [-1.41, 2.1, 29.01], [-5.65, 2.1, 26.93], [-2.83, 2.1, 26.93], [-4.24, 0.09, 27.02], [-2.83, 0.08, 24.94], [-5.65, 0.08, 24.94], [-1.41, 2.08, 24.95], [-0.0, 2.08, 22.94], [-2.83, 2.08, 22.94], [-4.24, 0.08, 22.93], [-2.84, 0.08, 20.93], [-5.65, 0.08, 20.93], [-1.41, 2.08, 20.91], [-0.02, 2.09, 18.94], [-2.81, 2.09, 18.94], [-4.24, 0.1, 18.84]], "relaxed_positions_A": [[-2.83, 2.0, 6.83], [-1.41, 0.0, 6.83], [-2.83, 0.0, 8.83], [-1.41, 2.0, 8.83], [-2.83, 2.0, 10.83], [-1.41, 0.0, 10.83], [-2.83, -0.0, 12.82], [-1.41, 2.0, 12.81], [-2.83, 2.0, 14.81], [-1.41, 0.0, 14.83], [-2.8, 0.01, 16.88], [-1.41, 2.0, 16.71], [0.0, 2.0, 6.83], [-4.24, 0.0, 6.83], [0.0, 0.0, 8.83], [-4.24, 2.0, 8.83], [0.0, 2.0, 10.83], [-4.24, 0.0, 10.83], [0.0, -0.0, 12.82], [-4.24, 2.0, 12.81], [-0.0, 2.0, 14.81], [-4.24, 0.0, 14.83], [-0.03, 0.01, 16.88], [-4.24, 1.99, 16.71], [-2.78, 0.08, 28.93], [-0.03, 0.08, 28.93], [-1.41, 2.08, 29.04], [-5.65, 2.08, 26.96], [-2.83, 2.08, 26.96], [-4.24, 0.07, 27.05], [-2.83, 0.06, 24.97], [-5.65, 0.06, 24.97], [-1.41, 2.06, 24.98], [-0.0, 2.06, 22.96], [-2.83, 2.06, 22.96], [-4.24, 0.06, 22.95], [-2.83, 0.06, 20.95], [-5.65, 0.06, 20.95], [-1.41, 2.06, 20.92], [-0.01, 2.06, 18.92], [-2.82, 2.06, 18.92], [-4.24, 0.06, 18.91]], "largest_force_eV_per_A": 0.072}, "run_times": ["structure search with the learned potential PET-MAD and D3 (42 atoms): 92 s on 16 vCPUs (Intel Xeon).", "r²SCAN+rVV10 relaxation of a slab in our DFT code, 3 runs (18 to 42 atoms): 61 to 466 s each on 16 vCPUs (AMD EPYC, Intel Xeon).", "r²SCAN+rVV10 single point of a slab in our DFT code, 3 runs (18 to 42 atoms): 18 to 172 s each on 16 vCPUs (AMD EPYC)."]}